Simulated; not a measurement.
{"formula": "Ca2MgPt2Al3", "space_group": "Cm", "property": "orbital make-up of the electronic states", "method": {"name": "r²SCAN, with Löwdin's projections of the states", "program": "our DFT code", "known_error": "In our tests on 61 crystals, our DFT code and VASP agreed within 0.05 eV on a centre and 1 point on a share nine times in ten, but another choice of orbitals often changes a share by 10 to 60% of itself, and typically moves a centre by 0.1 eV, or by 0.3 for an early metal's d and 0.7 for a metal's p."}, "notes": ["Our DFT code projects the states on free atoms' orbitals, made orthogonal by Löwdin's method, and our own script averages over energy, so counts and shares are approximate.", "A shell's centre is the mean energy of the middle 80% of its filled states, over all its element's atoms, and its marks are the means around their 10% and 90% points. Its count includes its share of the bonds, so a formally empty shell has one too.", "Energies are from the Fermi level, and states are counted down to −12 eV, or −17 for Al 3p. A shell may have gaps between its marks, so its centre is a mean and needn't be a level. Weight in a distant band can pull a mark far out, and the centre too.", "Densities of states are of both spins, and are converged to about 5%, except beside narrow peaks and in dips. Those at the Fermi level are averaged over about 0.1 eV, so beside a steep edge they take in its tail.", "The rest of the states lies in shells that aren't named, such as most elements' outer s, or in no orbital, as between the atoms. Most metals' empty p shells aren't projected on, so their neighbours' counts and shares take in part of that weight.", "The empty d shell of Ca is projected on for the shares, and not for the counts.", "The d shell of Ca is wide enough to take in part of the neighbours' states, so its weight at the Fermi level can be too high.", "These states are calculated without spin–orbit coupling, which would split Pt 5d."], "values": {"filled_shells": {"Pt 5d": {"electrons_per_atom": 9.2, "centre_eV": -3.85, "lower_mark_eV": -5.0, "upper_mark_eV": -2.5}, "Al 3p": {"electrons_per_atom": 2.6, "centre_eV": -2.77, "lower_mark_eV": -6.2, "upper_mark_eV": -0.4}}, "states_at_the_fermi_level_per_eV_per_atom": 0.43, "mean_states_per_eV_per_atom_in_ranges_from_the_fermi_level": {"−1.5 to 0 eV": 0.45, "−0.3 to 0 eV": 0.43, "0 to 0.3 eV": 0.41, "0 to 1.5 eV": 0.35}, "shares_at_the_fermi_level_percent": {"Al 3p": 44, "Ca 3d": 22, "Pt 5d": 10, "the rest": 24}, "states_at_the_fermi_level_per_eV_per_atom_of_its_element": {"Ca 3d": 0.38, "Pt 5d": 0.17, "Al 3p": 0.51}}, "structure": {"cell": {"a": 10.479, "b": 4.248, "c": 7.394, "beta": 89.81}, "sites": [["Ca", "2a", 0, 0, 0], ["Ca", "2a", 0.117, 0, 0.5163], ["Mg", "2a", 0.4027, 0, 0.3184], ["Pt", "2a", 0.2722, 0, 0.0086], ["Pt", "2a", 0.8353, 0, 0.5256], ["Al", "2a", 0.389, 0, 0.7083], ["Al", "2a", 0.7215, 0, 0.8278], ["Al", "2a", 0.7265, 0, 0.2072]], "relaxed_in": "r²SCAN", "starting_structure": "a calculated one from the Open Quantum Materials Database"}, "ground_state": {"method": "r²SCAN", "program": "our DFT code", "energy_above_hull_meV_per_atom": 7, "magnetic_order": "none"}, "notes_on_the_results": {"notes": ["Within 1.5 eV of the Fermi level the density of states, per eV and atom and averaged over about 0.1 eV, is highest (0.58) at −0.70 eV. It stays above half of that from −2.08 to +1.23 eV, which reaches beyond those 1.5 eV. Within 1.5 eV of the Fermi level it is lowest (0.18) at the upper end of that range."]}, "run_times": {"this_property": ["Our DFT code, r²SCAN single point with density of states, 2 runs (8 atoms, 405 k-points, 2,601-point k-mesh for the density of states): 48 to 55 s each on 16 vCPUs (AMD EPYC).", "Of these, the runs added for the analysis of the shells (methods run: r²SCAN) used 13 vCPU-minutes.", "Of these, the runs added for the analysis of the Fermi level (methods run: r²SCAN) used 15 vCPU-minutes.", "A calculation may also rest on runs that weren't added for it."]}}